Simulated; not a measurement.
{"film": "amorphous In–Ga–Zn oxide (In:Ga:Zn = 3:1:2)", "defect": "one H in an oxygen vacancy", "method": "Plane-wave PAW DFT in VASP 6.6.1, with the potentials In_d, Ga_d_GW, Zn, O and H, at 450 eV, in a periodic amorphous cell of about 72 metal atoms, made self-consistent at the one k-point (¼, ¼, ¼). Each run begins with a rough one in PBEsol, which in a charged cell gives a BRMIX warning, as it starts from neutral atoms. Every run is a single point at a structure that r²SCAN relaxed in our DFT code, in a cell that a learned potential had quenched. A defect's structure is a minimum from a search about one site. It needn't be the lowest there, nor its charge the stable one. The cell has one defect for about 100 O, and a uniform background cancels any charge. Its O are matched to the perfect film's by the least movement, which also names any vacant site, and a distance from the defect is from the nearest of that site and its H. r²SCAN and LAK are meta-GGAs, and HSE06 is a screened hybrid. A shift is a core electron's binding energy, as XPS sees it, less its element's mean in the perfect cell. An initial-state shift has no hole, and is that of the depth of r²SCAN's 1s level, for the metals too. A shift with the hole comes from the cost in total energy of taking an electron from one atom's O 1s, In 3d, Ga 2p or Zn 2p shell and out of the cell, while the valence electrons relax, without spin, and the atoms and the other core electrons are held. That cost less the 1s level's depth is set against its mean over eight O, or two atoms of that metal, drawn at random from the perfect cell, and the difference is added to the initial-state shift. A defect's cell is aligned with the perfect one on the levels of the half of the atoms that lie furthest from the defect. The atoms described are any hydroxyl's O, the nearest metal to any H on metal and, where electrons are trapped, the nearby metal or pair of metals whose spheres gain most s electrons in r²SCAN. Beside an H, those must also match the metals that hold the electrons in our DFT code. If that leaves no O or no metal, the most changed one is added, which is that within 4 Å whose 1s level the defect moves most, up or down. In, Ga and Zn count as bonded to O within 2.65, 2.35 and 2.5 Å, and to H within 2.45, 2.2 and 2.25, and H to O within 1.3.", "film's_making": "The film is modelled by 7 cubic, periodic and stoichiometric cells of 168 atoms, with no surface and no hydrogen of their own. A learned potential cooled each from a melt, at 10 K/ps from 1,900 to 700 K, at no pressure. 1 more of this film's cells was dropped for beginning to crystallise. r²SCAN relaxed the cells to zero pressure, though a cube keeps a shear stress of about 1 GPa, and aged them: it put a vacancy (neutral, and +2) or a proton at each O, or a hydride beside each metal atom, relaxed, undid that and relaxed again, and kept any form that was over 0.04 eV lower with no O–O or metal–metal bond. A wider search can still find lower ones. A sputtered or ALD film isn't made so, and its structure may differ.", "known_errors": "An initial-state shift can have the wrong sign beside a defect: in our first 450 or so defects, r²SCAN's hole added 0.4 to 1.0 eV at a hydroxyl, and took 0.3 to 1.0 eV from a metal with trapped electrons, 0.2 ± 0.1 from a hydride's metal and 0.1 ± 0.2 from an O beside a vacancy. Beside a charged defect that was alone, with no free carriers, the shifts would be roughly 0.2 eV higher for each positive charge and lower for each negative one, which can be 100% of them, and that isn't added. The few drawn atoms leave the zero of the shifts with a hole unsure by about 0.04 eV, or 8% of a shift of 0.5 eV. In five defects' cells, a cutoff of 600 eV or four k-points moved r²SCAN's shifts by at most 0.01 eV, or 2% of their mean size. Between gases, such shifts were within about 5% of those of PySCF with all electrons, though each metal had only two or three gases. No larger cell was tried, and no second code has repeated a film.", "lab_check": "Against hydroxyls' measured O 1s shifts in eight crystalline hydroxides and oxyhydroxides, r²SCAN's were 14% (0.16 eV) off on average, mostly too small, which passes our bar of 25%. LAK's and HSE06's were 12% off. In amorphous InGaZnO₄, ZnGa₂O₄ and ZnAl₂O₄, seven separations of O 1s from a metal's line, less the same in that metal's own oxide, were 92% (0.23 eV) off in r²SCAN, which misses that bar, though the sources themselves scatter by 0.1 to 0.3 eV. The shifts of metal–metal bonds in GaSe and InSe had the right sign and were 33% too small, but are too few for a test. No shift at a vacancy or a hydride was checked.", "series": "XPS shifts: single H atoms in oxygen vacancies in amorphous In–Ga–Zn oxide (In:Ga:Zn = 3:1:2)", "cell": {"name": "cell 6, site 94", "atoms_with_no_defect": "In36 Ga12 Zn24 O96", "side_Å": 12.86, "film's_density_g/cm³": 6.19}, "charge": "+1", "hydrogen_is": "H on metal", "metals_about_the_vacant_site_in_the_perfect_film": "In2GaZn", "atoms_within_4_Å_of_the_defect_or_described_below,_by_their_numbers_in_this_cell,_xyz_in_Å": "the vacant site: 0.13 0.09 0.27; H 167: 0.00 0.00 0.00; Zn 69: -0.40 -0.81 -1.46; In 29: -1.49 -0.76 1.21; Ga 46: 1.75 -0.67 1.77; O 139: 1.29 1.14 2.01; In 33: -0.69 2.28 1.05; O 75: 0.44 -2.00 1.66; O 146: -2.00 -1.73 -0.63; O 76: -2.46 1.23 0.26; O 96: -1.23 0.75 2.65; O 154: -0.37 2.59 -1.12; O 97: 1.02 -2.19 -1.59; O 164: -1.05 0.50 -2.70; O 131: 3.06 -0.87 0.58; Zn 52: 2.74 -1.03 -1.27; In 24: 0.82 1.75 -2.77; O 112: 2.28 0.36 -2.50; Zn 68: 2.54 2.43 1.39; In 32: -2.35 1.95 -1.82; In 11: 0.67 -3.50 0.05; O 134: 1.01 3.71 1.02; In 5: 0.49 0.79 4.00", "atoms": [{"line": "O 1s of atom 75", "is": "the most changed O within 4 Å", "neighbours_(and_how_many_O_each_metal_has)": "Ga at 1.87 Å (4 O), In at 2.21 Å (5 O), In at 2.34 Å (5 O), In at 2.52 Å (6 O)", "from_the_defect_Å": 2.53, "in_the_perfect_film": "Ga at 1.93 Å (5 O), In at 2.15 Å (5 O), In at 2.28 Å (6 O), In at 2.58 Å (6 O)", "moved_from_there_Å": 0.18, "initial-state_shift_in_r²SCAN_eV": 0.53, "of_which_the_change_from_the_perfect_film_eV": 0.57, "shift_with_the_hole_eV": {"r²SCAN": 0.4, "LAK": 0.44, "HSE06": 0.4}}, {"line": "Zn 2p of atom 69", "is": "the nearest metal to an H on metal", "neighbours": "O at 1.92, 1.98 and 2.03 Å; H at 1.71 Å; nearest metal In at 2.88 Å", "from_the_defect_Å": 1.71, "in_the_perfect_film": "O at 1.92, 1.98, 1.99 and 2.05 Å; nearest metal In at 2.94 Å", "moved_from_there_Å": 0.04, "initial-state_shift_in_r²SCAN_eV": 0.84, "of_which_the_change_from_the_perfect_film_eV": 0.58, "shift_with_the_hole_eV": {"r²SCAN": 0.55, "LAK": 0.58, "HSE06": 0.54}}], "other_atoms_within_4_Å": {"columns": "the atom (and its neighbours), its distance from the defect in Å, its initial-state shift in r²SCAN, and the change in that from the perfect film, in eV", "rows": ["In 29 (5 O and 1 H, was 6 O) 2.06 0.32 0.39", "Ga 46 (4 O, was 5 O) 2.33 0.11 0.40", "O 139 (In2GaZn) 2.34 0.65 0.52", "In 33 (6 O, was 7 O) 2.47 0.42 0.29", "O 146 (InGaZn2) 2.72 0.27 0.04", "O 76 (In4) 2.76 -0.15 0.15", "O 96 (In4, was In4Zn) 2.82 -0.02 0.32", "O 154 (In4) 2.85 0.10 0.13", "O 97 (InGaZn2) 2.89 0.87 0.12", "O 164 (In3Zn) 2.94 0.21 0.06", "O 131 (GaZn2) 3.09 0.08 0.34", "Zn 52 (4 O) 3.20 -0.05 0.15", "In 24 (5 O) 3.38 0.05 0.07", "O 112 (In2Zn) 3.41 -0.40 0.10", "Zn 68 (4 O) 3.54 0.41 0.06", "In 32 (6 O) 3.56 0.11 -0.01", "In 11 (5 O) 3.57 0.55 0.14", "O 134 (In3Zn) 3.80 0.02 0.18", "In 5 (6 O) 3.81 -0.09 0.34"]}, "initial-state_shifts_in_r²SCAN_of_the_cell's_95_O": {"mean_change_from_the_perfect_film_of_the_11_within_4_Å_eV": 0.23, "greatest_eV": {"here": 1.01, "at_the_same_sites_in_the_perfect_film": 1.0}, "number_over_+0.8_eV": {"here": 5, "at_the_same_sites_in_the_perfect_film": 3}}, "rough_addition_to_the_shifts_beside_the_defect_if_it_were_alone,_with_no_background_or_free_carriers,_as_a_point_charge_in_the_film's_calculated_static_permittivity_eV": 0.19, "mean_seconds_for_one_hole_on_16_vCPUs,_with_the_last_two_starting_from_r²SCAN's_orbitals": {"the start in PBEsol": 237, "r²SCAN": 398, "LAK": 542, "HSE06": 2783}, "run_times": ["r²SCAN ground state, with core levels and field gradients, in VASP, 2 runs (168 atoms): 464 to 914 s each on 16 vCPUs (AMD EPYC, Intel Xeon).", "single points with a core hole in r²SCAN, then LAK, then HSE06, in VASP, 2 runs (168 atoms): 3,783 to 4,142 s each on 16 vCPUs (AMD EPYC, Intel Xeon).", "LAK ground state, with core levels and field gradients, in VASP (168 atoms): 1,061 s on 16 vCPUs (Intel Xeon).", "HSE06 ground state, with core levels and field gradients, in VASP (168 atoms): 3,376 s on 16 vCPUs (Intel Xeon)."]}